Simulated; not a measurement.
{"formula": "NbPd9Cu2", "space_group": "P4/mmm", "property": "electric field gradients and quadrupole couplings", "method": {"name": "r²SCAN", "program": "our DFT code", "known_error": "In our tests on 74 crystals, 83 quadrupole couplings of various elements lay typically 10% from the measured ones, and within 25% four times in five, though small ones can be far off."}, "notes": ["The gradients are for atoms at rest. Vzz is the tensor's principal value of largest size. A coupling is the size of eQVzz/h, for the isotope's tabulated quadrupole moment Q (Stone, IAEA, INDC(NDS)-0833, 2021). A site's number counts its element's sites in the structure's order."], "caution": "Some of these results are doubtful; see the notes after them.", "values": {"sites": {"Nb": {"Vzz_1e21_V_per_m2": -1.36, "asymmetry": 0.0, "isotope": "93Nb", "quadrupole_coupling_size_MHz": 10.5, "highest_NQR_line_MHz": 1.75}, "Pd1": {"Vzz_1e21_V_per_m2": -9.17, "asymmetry": 0.0, "isotope": "105Pd", "quadrupole_coupling_size_MHz": 146, "highest_NQR_line_MHz": 43.9}, "Pd2": {"Vzz_1e21_V_per_m2": -1.27, "asymmetry": 0.19, "isotope": "105Pd", "quadrupole_coupling_size_MHz": 20.3, "highest_NQR_line_MHz": 6.04}, "Pd3": {"Vzz_1e21_V_per_m2": null}, "Pd4": {"Vzz_1e21_V_per_m2": -5.96, "asymmetry": 0.1, "isotope": "105Pd", "quadrupole_coupling_size_MHz": 95.1, "highest_NQR_line_MHz": 28.5}, "Cu": {"Vzz_1e21_V_per_m2": 0.2, "asymmetry": 0.0, "Vzz_axis": "along c", "isotope": "63Cu", "quadrupole_coupling_size_MHz": 1.06, "highest_NQR_line_MHz": 0.53}}}, "structure": {"cell": {"a": 3.899, "c": 11.508}, "sites": [["Nb", "1a", 0, 0, 0], ["Pd", "1c", 0.5, 0.5, 0], ["Pd", "2e", 0, 0.5, 0.5], ["Pd", "2h", 0.5, 0.5, 0.3336], ["Pd", "4i", 0, 0.5, 0.1675], ["Cu", "2g", 0, 0, 0.3396]], "relaxed_in": "r²SCAN", "starting_structure": "a calculated one from the Alexandria database"}, "ground_state": {"method": "r²SCAN", "program": "our DFT code", "energy_above_hull_meV_per_atom": 47, "magnetic_order": "none"}, "notes_on_the_results": {"notes": ["In 10²¹ V/m², Vzz comes out as +0.45 (asymmetry 0.00) at Pd3. That isn't given as a value, since it changes much with the k-points.", "At Cu, a coarser mesh of k-points changes the gradient by 13%.", "By Löwdin's projections, Cu's d orbitals hold 9.77 electrons, and dxy + dx²−y² − (dxz + dyz)/2 − dz² is 0.00, with z along the axis of Vzz. These counts move charge from anions to cations, so they compare only between sites with like neighbours, and to about 0.03 electron. A positive imbalance makes Vzz more positive, but uneven p orbitals, which aren't counted, often outweigh it.", "The gradient at Pd1, Pd2 and Pd4 is what is left of large parts that cancel. In our repeats of gradients over 0.3 × 10²¹ V/m² that passed our other checks, our DFT code's and VASP's sizes differed by over a quarter at 3 of 36 sites of Pd and 12 of 55 of Pt.", "At Nb, Pd1, Pd2 and Pd4, a coarser mesh of k-points may change the gradient by up to a quarter, or by 0.04 × 10²¹ V/m² where it is small."]}, "run_times": {"this_property": ["Our DFT code, r²SCAN single point with electric field gradients (12 atoms, 1,024 k-points): 23 s on 16 vCPUs (Intel Xeon).", "Our DFT code, r²SCAN single point with electric field gradients (12 atoms, 486 k-points): 37 s on 4 vCPUs (Intel Xeon).", "Our DFT code, r²SCAN single point (12 atoms, 486 k-points): 63 s on 4 vCPUs (Intel Xeon).", "Together these used 13 vCPU-minutes."]}}